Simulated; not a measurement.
{"formula": "Ti2Mo", "space_group": "C2/m", "property": "electric field gradients and quadrupole couplings", "method": {"name": "r²SCAN", "program": "dft", "known_error": "In our tests on 74 crystals, none a known magnet or with a U, 83 quadrupole couplings lay typically 10% from the measured ones, but small ones can be far off, and in four salts with nearly degenerate d orbitals Fe's Mössbauer splittings were mostly 1.6 to 3 times too large."}, "notes": ["The gradients are for atoms at rest. Vzz is the tensor's principal value of largest size. A coupling is the size of eQVzz/h, for the isotope's tabulated quadrupole moment Q (Stone, IAEA, INDC(NDS)-0833, 2021).", "The gradients are those of the magnetic state, whose order, uneven filling of the orbitals or slight distortion can give a site a gradient or an asymmetry that the structure's symmetry forbids. Where it makes a site's atoms differ, the largest is given. An NQR line leaves out the hyperfine field of that order, which would split it."], "caution": "Some of these results are doubtful; see the notes after them.", "values": {"sites": {"Ti": {"Vzz_1e21_V_per_m2": 1.32, "asymmetry": 0.87, "Vzz_axis": "towards a neighbouring Mo", "isotope": "49Ti", "quadrupole_coupling_size_MHz": 7.86, "highest_NQR_line_MHz": 1.55}, "Mo": {"Vzz_1e21_V_per_m2": 9.45, "asymmetry": 0.34, "isotope": "95Mo", "quadrupole_coupling_size_MHz": 5.03, "highest_NQR_line_MHz": 1.48}}}, "structure": {"cell": {"a": 4.546, "b": 4.555, "c": 5.122, "beta": 111.76}, "sites": [["Ti", "4i", 0.3333, 0, 0.6942], ["Mo", "2a", 0, 0, 0]], "relaxed_in": "r²SCAN", "starting_structure": "a calculated one from the Alexandria database"}, "ground_state": {"method": "r²SCAN", "program": "dft", "energy_above_hull_meV_per_atom": 46, "magnetic_order": "antiferromagnetic", "kind_of_order_is_decided_in_this_method": false}, "notes_on_the_results": {"notes": ["At Mo, a coarser mesh of k-points may change the gradient by up to a quarter, or by 0.04 × 10²¹ V/m² where it is small.", "Where the asymmetry is near 1, Vzz's sign and axis say little.", "The remaining notes are on the crystal's structure and ground state.", "The crystal lies 46 meV per atom above another structure of this formula, one built by analogy with a form of TiTaMo, in space group C2/m too but with its atoms arranged differently.", "The magnetic order is undecided, since the lowest states are too close to rank with confidence. DFT often gives a metal weak moments that the real one lacks, so this one's may not be real."]}, "run_times": {"this_property": ["r²SCAN single point with electric field gradients, 2 runs (6 atoms, spin-polarised): 48 s (1,848 k-points) and 2.2 min (3,978 k-points) on 16 vCPUs (Intel Xeon)."]}}